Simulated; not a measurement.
{"formula": "C13H15N3O2", "space_group": "P2_1/m", "property": "relaxed structure and formation energy", "method": {"name": "r²SCAN+rVV10", "program": "dft", "known_error": "On molecular and organic crystals with hydrogen in our tests, none with a Hubbard U, it put 14 formation energies 0.1 eV per atom below their measured enthalpies, and made volumes 5% too small, on average. Its competing phases and elements may have used any of our builds. Put on one zero, their energies agreed within 0.13 meV per atom in nine of ten, but about one magnetic run in fifty ended in another state."}, "notes": ["The hull is built from a list of measured and predicted phases of these elements, in the same method. Most of those were relaxed by a learned potential and then loosely by DFT, which in a few left the potential's cell as it was.", "The formation energy leaves out zero-point energy, which matters with so much hydrogen.", "The cohesive energy is relative to free atoms, and not to free molecules.", "An organic compound can lie far above the hull and still keep, since its bonds change only over high barriers.", "The groups are judged by their atoms' distances, and leave out bonds to metals.", "A label such as C1 counts that element's sites, in the structure's order.", "The formation energy is relative to graphite, H₂ molecules, O₂ molecules and N₂ molecules.", "Our list of phases has no other structure of this formula, so none was compared."], "caution": "Some of these results are doubtful; see the notes after them.", "structure": {"cell": {"a": 8.341, "b": 6.548, "c": 10.625, "beta": 101.81}, "sites": [["C", "2e", 0.0289, 0.25, 0.3454], ["C", "2e", 0.0464, 0.25, 0.5757], ["C", "2e", 0.12, 0.25, 0.4695], ["C", "2e", 0.177, 0.25, 0.6934], ["C", "2e", 0.3, 0.25, 0.5151], ["C", "2e", 0.7846, 0.25, 0.4364], ["C", "2e", 0.8587, 0.25, 0.3299], ["C", "2e", 0.878, 0.25, 0.5612], ["C", "2e", 0.8971, 0.25, 0.0227], ["C", "4f", 0.3098, 0.5674, 0.1216], ["C", "4f", 0.4866, 0.5641, 0.1932], ["H", "2e", 0.0887, 0.25, 0.2641], ["H", "2e", 0.6526, 0.25, 0.4243], ["H", "2e", 0.7825, 0.25, 0.234], ["H", "2e", 0.8189, 0.25, 0.643], ["H", "2e", 0.9799, 0.25, 0.9542], ["H", "4f", 0.0778, 0.6138, 0.9171], ["H", "4f", 0.2286, 0.5578, 0.1917], ["H", "4f", 0.2859, 0.0665, 0.0589], ["H", "4f", 0.4314, 0.0519, 0.8752], ["H", "4f", 0.4946, 0.5665, 0.7417], ["O", "2e", 0.1649, 0.25, 0.8053], ["O", "2e", 0.4054, 0.25, 0.4521], ["N", "2e", 0.3256, 0.25, 0.6502], ["N", "2e", 0.4818, 0.25, 0.7283], ["N", "2e", 0.7257, 0.25, 0.9577]], "relaxed_in": "r²SCAN+rVV10", "before_relaxation": {"source": "a measured one from the Crystallography Open Database", "space_group": "P2_1/m", "cell": {"a": 8.364, "b": 6.816, "c": 10.972, "beta": 101.98}, "sites": [["C", "2e", 0.0331, 0.25, 0.355], ["C", "2e", 0.0474, 0.25, 0.5768], ["C", "2e", 0.1226, 0.25, 0.4759], ["C", "2e", 0.1759, 0.25, 0.6926], ["C", "2e", 0.3025, 0.25, 0.5226], ["C", "2e", 0.7887, 0.25, 0.4392], ["C", "2e", 0.864, 0.25, 0.3385], ["C", "2e", 0.8794, 0.25, 0.5598], ["C", "2e", 0.8922, 0.25, 0.0222], ["C", "4f", 0.3117, 0.5754, 0.1226], ["C", "4f", 0.4867, 0.5716, 0.1938], ["H", "2e", 0.0842, 0.25, 0.2874], ["H", "2e", 0.6752, 0.25, 0.4256], ["H", "2e", 0.8003, 0.25, 0.2582], ["H", "2e", 0.8283, 0.25, 0.6275], ["H", "2e", 0.9629, 0.25, 0.9636], ["H", "4f", 0.0873, 0.635, 0.9264], ["H", "4f", 0.239, 0.5722, 0.1808], ["H", "4f", 0.2906, 0.0404, 0.0704], ["H", "4f", 0.4396, 0.0657, 0.8637], ["H", "4f", 0.4949, 0.5435, 0.7531], ["O", "2e", 0.1614, 0.25, 0.7996], ["O", "2e", 0.4084, 0.25, 0.4644], ["N", "2e", 0.3248, 0.25, 0.6532], ["N", "2e", 0.4823, 0.25, 0.7301], ["N", "2e", 0.7218, 0.25, 0.9549]]}}, "values": {"formation_energy_eV_per_atom": -0.135, "energy_above_hull_meV_per_atom": 215, "cohesive_energy_eV_per_atom": 4.84, "band_gap_eV": 1.67, "gap_is_direct": true, "least_direct_gap_eV": 1.67, "density_g_per_cm3": 1.43, "volume_Å3_per_atom": 8.61, "magnetic_order": "none", "covalent_groups_of_non_metals_per_formula_unit": {"C13H15N3O2": 1}, "dimensions_of_bonding": 0, "is_polar": false, "nearest_neighbours_Å": {"C–H": 1.08, "C–O": 1.21, "C–C": 1.38, "N–N": 1.39, "C–N": 1.41}, "neighbours": {"C1, C6, C7 and C8": "1 H at 1.08 Å and 2 C at 1.38 to 1.40 Å (C–C–C 117 to 121°)", "C2 and C3": "3 C at 1.38 to 1.48 Å", "C4 and C5": "1 O at 1.21 Å, 1 N at 1.41 Å and 1 C at 1.48 Å", "C9": "3 H (2 at 1.09 and 1 at 1.10 Å) and 1 N at 1.46 Å", "C10 and C11": "2 H at 1.09 to 1.11 Å (108 to 109° apart), 1 N at 1.46 to 1.47 Å and 1 C at 1.51 Å (N–C–C 108 to 111°)", "H1, H2, H3, H4, H5, H6, H7, H8, H9 and H10": "1 C at 1.08 to 1.11 Å", "O1 and O2": "1 C at 1.21 Å", "N1 and N2": "1 N at 1.39 Å and 2 C at 1.41 to 1.47 Å", "N3": "3 C at 1.46 Å"}, "lowest_mixture_of_other_formulas": [{"formula": "NH3·H2O", "space_group": "Pbca", "share_of_atoms": 0.424, "formation_energy_eV_per_atom": -0.675}, {"formula": "C", "share_of_atoms": 0.379}, {"formula": "NH3", "space_group": "P2_13", "share_of_atoms": 0.121, "formation_energy_eV_per_atom": -0.365, "structure_is_from": "the Materials Project"}, {"formula": "CH4", "space_group": "I-43m", "share_of_atoms": 0.076, "formation_energy_eV_per_atom": -0.258, "structure_is_from": "the Materials Project"}], "energy_above_that_mixture_meV_per_atom": 215}, "measured": ["Measured at an unlisted temperature: a = 8.364 Å, b = 6.816 Å, c = 10.972 Å and β = 101.98° (Guo, Acta Crystallographica E, 2004; COD 2203138). The relaxed volume is 7.2% smaller. In the measured cell, the relaxed fractional coordinates put every atom but H within 0.14 Å of its measured place, and every H within 0.28 Å. A measured place of H is often rough, above all where it was found with X-rays, which hardly see H and put it too near the atom that it is bonded to."], "notes_on_the_results": {"notes": ["DFT reaches this structure both by itself and after a learned potential has taken the relaxation's first steps. No distortion of lower symmetry was looked for, except any that an order of spins or orbitals brings, so the crystal may be unstable against one.", "Its volume ends 7% smaller than in the measured structure from which it began. The calculation leaves out thermal and zero-point expansion.", "The strongest bonds, judged by their lengths, form separate C₁₃H₁₅O₂N₃ groups, and the shortest contact between those is H–O at 2.14 Å. Between atoms other than H it is C–O at 3.20 Å.", "No moments survive from a start with parallel spins.", "The band gap is direct, at the zone-boundary point k = (0.5, 0, −0.5). Here k is in the reciprocal axes of the conventional cell.", "In our tests on crystals of molecules, so narrow a gap in r²SCAN+rVV10 was typically 25 to 40% narrower than HSE06's, which may itself be too narrow."]}, "run_times": {"relaxation_and_ground_state": ["The learned potential PET-MAD, first guess at the structure, which DFT may not use (66 atoms): 50 s on 4 vCPUs (AMD EPYC).", "r²SCAN+rVV10 single point, 2 runs (66 atoms, 18 k-points, spin-polarised): 8 to 13 s each on 16 vCPUs.", "r²SCAN+rVV10 relaxation, 4 runs (66 atoms): from 9 s (18 k-points, 2 steps) to 31 s (18 k-points, 12 steps) on 16 vCPUs (Intel Xeon), summing to 70 s.", "r²SCAN+rVV10 single point with band energies, 2 runs (66 atoms, 18 k-points): 6 s (bands at 17 k-points) and 31 s (bands at 55 k-points) on 16 vCPUs.", "Together these used 37 vCPU-minutes."]}}